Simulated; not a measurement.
{"film": "amorphous In–Ga–Sn oxide (In:Ga:Sn = 1:1:1)", "atoms_in_a_cell": {"In": 19, "Ga": 19, "Sn": 19, "O": 95}, "method": "Plane-wave PAW calculations in our DFT code, on periodic amorphous cells of 52 to 72 metal atoms, which a learned potential quenched and r²SCAN relaxed. The other methods are single points there, and the nuclei are at rest. DD-PBE0 has 1/ε∞ of exact exchange, and HISS is a double range-separated hybrid. DD-RSH-CAM has Thomas and Fermi's range here, counting any filled outer d shells, which isn't fitted to ε(q) as the published method's is. In the gaps that share is 0.269 and that range 1.28 Å⁻¹, while for ε∞ DD-PBE0's share is 1.11 over r²SCAN's ε∞ of the cell. The structures are from the one k-point (¼, ¼, ¼), and the levels and masses from a 2×2×2 mesh that includes Γ. Permittivities are by perturbation theory, with the field on a shifted 2×2×2 mesh in r²SCAN, and at that one k-point in DD-PBE0, which lowered a hybrid's ε∞ by 1% in a cell of InGaZnO₄. The middle of the smooth cutoff is at 540 eV, or 510 in the hybrids and 570 in TASK, and the ageing's trials were at 330.", "film's_making": "The film is modelled by 6 cubic and periodic cells of 152 atoms, with no surface and no hydrogen of their own. They're fully oxidised (In at +3, Ga at +3, Sn at +4), so no cation dopes them, and they have no carriers. A learned potential cooled each from a melt, at 30 K/ps from 1,900 to 700 K, at no pressure. Its cations began mixed at random, and cells so small can't show whether they would separate. r²SCAN relaxed the cells to zero pressure, though a cube keeps a shear stress, mostly of 1 to 2 GPa, and aged them: it put a vacancy (neutral, and +2) or a proton at each O, or a hydride beside each metal atom, relaxed, undid that and relaxed again, and kept forms that were over 0.04 eV lower with no O–O or metal–metal bond. A wider search can still find lower ones. A sputtered or ALD film isn't made so, and its structure may differ.", "definitions": "The gap is from the highest filled level to the lowest empty one. The former is a localised tail state, so it isn't a Tauc gap. An edge's zero is the electrostatic potential within 0.5 Å of the O nuclei, less the free atom's, as a mean. It depends on the PAW datasets, so only changes between films in one method mean anything. Those aren't band offsets, since the zero moves with O's neighbours, as a core level does. The mass is the mean of three at the conduction band's minimum, with no carriers. The ions' part is harmonic and at fixed strain, and one soft mode can raise it greatly, so a film's is its cells' median. A metal atom is bonded to each O within 2.65 Å for In, 2.4 Å for Ga and 2.6 Å for Sn. The number of atoms that a state is spread over is the inverse of the sum of their shares' squares. Bragg strength is the mean of the three largest |⟨exp(ik·r)⟩|², and crystal-like atoms are counted by Steinhardt's q₆, each for the more ordered of the cations and the anions. A cell that passed 0.35 or 25% was dropped.", "known_errors": "The following tests are of the same methods in amorphous In–Ga–Zn oxides, and not in this film. In one cell of InGaZnO₄, Γ alone gave gaps within 0.05 eV (1.1%) of this mesh's in r²SCAN, TASK, HSE06, PBE0, DD-RSH-CAM and G₀W₀, and finer meshes raised r²SCAN's ε∞ by 0.4%. G₀W₀'s gap there, at Γ, was 21% wider from HSE06 than from r²SCAN. Before any ageing, eight cells of InGaZnO₄ that were three times as large had mean gaps at Γ 11 ± 4% narrower in r²SCAN and 7 ± 2% in HSE06 than eight of 168 atoms (with standard errors). So the gap isn't converged in size, probably since a larger cell holds a deeper tail state. In r²SCAN those cells were 1.3 ± 0.8% denser, and their mean bonds 0.1 to 0.2% longer. For ten cells drawn at random across the films, r²SCAN in VASP (at 600 eV, with its own PAW datasets) gave gaps at Γ 1.2 to 2.7% narrower than our DFT code's, and pressures of 0.8 to 1.1 GPa, which our DFT code's stiffnesses turn into 0.8 to 1.2% more volume. With harder datasets, at 750 eV and Γ alone, one of them had −0.6 GPa.", "lab_check": "Measured amorphous oxides with Sn, Si or Mg were compared with the nearest of our films, or with a mean of two. Films with W, Al, Hf or any other added cation weren't checked, nor were any masses, edges or permittivities. Four densities, of In–Si and In–Sn oxides, were 7.2% off in r²SCAN (root mean square), and their changes by 60% of the measured ones, which misses our bars of 5 and 50%. In–Si's three were 5 to 9% too high and In–Sn's 4% too low, but they were measured in different ways. With no bar set, ours were 16 and 21% denser than an ALD Sn–Zn oxide and SnO₂ from solution. The peaks of nine In–O, Sn–O and Zn–O bond lengths were 0.8% off (root mean square), within our bar of 2%. Against six measured gaps of oxides with Sn or Mg, HSE06's were 17 to 45% too narrow (31% on average), which misses our bar of 15%, r²SCAN's 63% and TASK's 36%, while DD-RSH-CAM's were on average 18% too wide. HISS's and DD-PBE0's were 12 and 15% off, either way (root mean squares). No method gave the changes from film to film better than guessing none, though the papers' ways of reading a gap differ by about as much as their films do. A measured gap is an extrapolated onset, which leaves out the tail states that set these.", "cell": 6, "structure_in_r²SCAN": {"cube's_side_Å": 12.5001, "positions_Å": ["In 2.894 2.004 10.246", "In 6.909 12.123 6.563", "In 2.920 3.323 4.430", "In 5.397 4.972 10.194", "In 11.924 2.397 4.166", "In 3.170 4.426 8.137", "In 10.789 11.656 9.692", "In 5.937 9.107 11.197", "In 1.294 10.562 7.599", "In 5.360 6.635 0.550", "In 8.358 4.845 7.739", "In 8.909 2.809 10.192", "In 3.507 8.205 8.831", "In 5.678 3.216 5.942", "In 3.238 7.284 3.995", "In 5.519 0.770 3.296", "In 6.827 9.500 4.082", "In 9.077 7.264 5.098", "In 1.662 5.034 2.007", "Ga 10.360 8.006 8.153", "Ga 5.747 1.742 8.794", "Ga 7.834 6.850 9.925", "Ga 7.057 9.430 8.296", "Ga 9.992 9.557 2.750", "Ga 0.983 6.900 8.619", "Ga 0.922 5.224 5.743", "Ga 9.934 3.896 0.737", "Ga 8.949 6.738 1.760", "Ga 11.936 12.146 2.547", "Ga 11.646 7.062 0.928", "Ga 12.224 6.947 3.934", "Ga 12.177 3.344 9.664", "Ga 4.127 9.819 5.903", "Ga 9.085 9.247 11.249", "Ga 1.711 11.228 10.399", "Ga 4.662 11.308 8.717", "Ga 4.152 10.179 2.576", "Ga 1.530 1.825 2.017", "Sn 0.409 9.646 4.686", "Sn 2.454 8.669 0.516", "Sn 10.855 6.133 10.480", "Sn 0.852 1.848 7.041", "Sn 7.098 11.101 1.070", "Sn 10.032 10.514 6.638", "Sn 6.129 6.024 3.649", "Sn 11.832 1.294 11.972", "Sn 1.776 5.471 11.319", "Sn 2.332 12.226 4.721", "Sn 8.919 4.231 4.166", "Sn 4.007 12.478 0.116", "Sn 8.890 12.397 3.897", "Sn 7.624 2.131 1.215", "Sn 10.108 1.660 6.848", "Sn 7.358 12.221 10.643", "Sn 12.099 10.060 0.015", "Sn 5.596 6.694 6.794", "Sn 4.112 3.216 0.738", "O 0.414 8.562 1.045", "O 2.029 2.595 8.431", "O 1.274 7.882 4.619", "O 2.035 5.418 4.205", "O 7.635 1.144 2.959", "O 8.997 5.340 5.869", "O 7.019 7.551 7.914", "O 11.292 2.768 0.590", "O 1.612 5.681 7.360", "O 4.335 8.346 12.295", "O 6.888 7.372 5.019", "O 0.943 3.329 5.631", "O 2.187 7.068 10.075", "O 8.659 0.710 5.740", "O 5.800 2.613 1.706", "O 5.234 9.440 9.215", "O 4.631 1.985 4.600", "O 7.799 8.863 9.907", "O 4.903 11.182 6.831", "O 2.369 6.578 0.476", "O 6.877 4.228 4.173", "O 10.142 8.399 6.387", "O 11.410 8.649 3.791", "O 0.443 5.021 9.774", "O 2.874 8.786 2.489", "O 6.296 1.549 7.056", "O 6.229 6.920 11.021", "O 5.532 12.355 1.464", "O 8.984 2.857 8.020", "O 3.706 3.761 6.277", "O 2.079 3.922 0.212", "O 11.235 10.677 1.750", "O 1.931 0.203 6.621", "O 10.128 8.144 1.395", "O 8.670 11.039 2.334", "O 10.895 9.296 11.226", "O 6.871 11.611 4.467", "O 9.258 7.187 11.164", "O 9.961 10.849 4.643", "O 4.412 0.563 9.238", "O 5.069 4.732 12.297", "O 1.755 1.427 3.904", "O 7.540 4.909 9.731", "O 11.847 1.109 5.872", "O 3.124 4.344 10.292", "O 12.430 6.157 2.322", "O 0.567 3.263 2.660", "O 7.136 6.445 1.851", "O 2.924 10.598 9.064", "O 2.311 10.315 5.603", "O 10.273 9.805 8.537", "O 8.600 8.609 3.535", "O 4.438 1.862 11.724", "O 3.419 3.928 2.498", "O 6.704 11.494 8.805", "O 4.293 8.278 6.849", "O 0.362 0.608 1.261", "O 10.134 2.969 5.084", "O 2.499 0.106 11.266", "O 4.603 6.537 2.494", "O 9.004 11.167 10.722", "O 0.383 11.586 9.154", "O 4.645 6.087 5.087", "O 5.764 11.305 11.580", "O 10.127 12.302 7.740", "O 5.960 9.815 2.158", "O 10.704 0.770 3.259", "O 3.340 10.741 0.924", "O 6.443 4.864 6.928", "O 0.739 11.354 3.682", "O 3.182 1.396 1.419", "O 4.701 9.159 4.310", "O 1.608 8.501 7.881", "O 10.393 1.257 10.509", "O 7.812 0.348 0.127", "O 7.190 1.570 9.989", "O 9.482 6.006 3.406", "O 10.082 5.681 0.694", "O 4.481 6.191 8.507", "O 9.411 6.482 8.703", "O 3.934 11.732 3.695", "O 12.303 6.336 11.860", "O 11.949 11.836 11.598", "O 11.740 2.507 8.067", "O 7.662 9.480 12.487", "O 4.977 3.350 8.938", "O 8.960 3.409 2.289", "O 10.550 4.153 10.325", "O 11.771 7.316 9.091", "O 0.642 2.201 10.766", "O 1.438 9.826 11.578", "O 7.894 10.194 6.768", "O 11.799 5.871 5.302", "O 8.477 3.184 12.243", "O 12.122 10.369 6.338"], "greatest_shear_stress_from_being_held_cubic_GPa": 1.6}, "network_in_r²SCAN": {"percent_of_atoms_by_their_number_of_bonds": {"In": {"5": 26, "6": 74}, "Ga": {"4": 58, "5": 32, "6": 11}, "Sn": {"5": 47, "6": 53}, "O": {"2": 3, "3": 78, "4": 19}}, "bonds'_quartiles_Å": {"In–O": [2.117, 2.162, 2.244], "Ga–O": [1.84, 1.892, 1.934], "Sn–O": [2.012, 2.045, 2.105]}, "percent_of_linked_polyhedra_that_share": {"a corner": 77, "an edge": 23, "a face": 0}, "radius_of_a_cell's_widest_void_to_the_nuclei_Å": 2.6, "Bragg_strength": 0.18, "percent_of_crystal-like_atoms": 0, "mean_Bader_charges_e": {"In": 1.98, "Ga": 1.96, "Sn": 2.53, "O": -1.29}}, "edge_states_in_HSE06": {"highest_filled": {"atoms_that_it_is_spread_over": 11, "percent_on": {"In": 2, "Ga": 1, "Sn": 1, "O": 96}}, "lowest_empty": {"atoms_that_it_is_spread_over": 135, "percent_on": {"In": 18, "Ga": 9, "Sn": 19, "O": 54}}}, "warnings_on_these_values": ["permittivities: soft_polar_mode", "DD-PBE0's ε∞: coarse_field_mesh"], "values": {"gap, in eV": {"r²SCAN": 1.44, "TASK": 2.36, "HSE06": 2.46, "HISS": 3.42, "DD-PBE0": 3.33, "DD-RSH-CAM": 4.05}, "valence edge against a reference at the O atoms, in eV": {"r²SCAN": -10.31, "TASK": -10.84, "HSE06": -11.06, "HISS": -12.09, "DD-PBE0": -11.6, "DD-RSH-CAM": -12.32}, "conduction edge against a reference at the O atoms, in eV": {"r²SCAN": -8.87, "TASK": -8.48, "HSE06": -8.6, "HISS": -8.68, "DD-PBE0": -8.27, "DD-RSH-CAM": -8.27}, "electron's effective mass, in m₀": {"r²SCAN": 0.23, "TASK": 0.281, "HSE06": 0.248}, "optical permittivity ε∞": {"r²SCAN": 4.1, "DD-PBE0": 3.71}, "ions' part of the static permittivity": {"r²SCAN": 10.0}, "density, in g/cm³": {"r²SCAN": 6.19}, "mean In–O bond, in Å": {"r²SCAN": 2.19}, "mean Ga–O bond, in Å": {"r²SCAN": 1.908}, "mean Sn–O bond, in Å": {"r²SCAN": 2.071}, "mean number of bonds of In": {"r²SCAN": 5.74}, "mean number of bonds of Ga": {"r²SCAN": 4.53}, "mean number of bonds of Sn": {"r²SCAN": 5.53}, "mean number of bonds of O": {"r²SCAN": 3.16}}, "ageing_in_r²SCAN": {"trials": 559, "distinct_lower_forms_found,_summed_over_their_rounds": 3, "lower_forms_taken": 1, "each_cell's_fall_in_energy_eV": [0.2], "like_trials_afterwards_at_random_sites": 24, "falls_of_over_0.04_eV_in_those": []}, "note_on_the_runs": "A run of the ageing, or of its test, holds up to about 50 relaxations, of which only the longest gives the steps and atoms below. A figure in a warning there is one run's.", "run_times": ["anneals by molecular dynamics, and relaxations with a learned potential, and not DFT, 3 runs (152 atoms): 97 to 935 s each on one shared H100.", "r²SCAN relaxation of the atoms and the volume, in our DFT code, 2 runs (152 atoms): 42 to 89 s each on 16 vCPUs (AMD EPYC, Intel Xeon).", "rough r²SCAN relaxations that age the cell, in our DFT code, 187 runs (151 to 153 atoms): 180 to 2,610 s each on 8 vCPUs (AMD EPYC, Intel Xeon).", "r²SCAN relaxations of the ageing's lower forms, in our DFT code (152 atoms): 466 s on 16 vCPUs (Intel Xeon).", "permittivities by perturbation theory, in r²SCAN and then DD-PBE0, in our DFT code (152 atoms): 78 s on one H100.", "single points in r²SCAN, TASK, HSE06, HISS, DD-PBE0, DD-RSH-CAM, with the search for lower states, in our DFT code (152 atoms): 145 s on one H100.", "effective masses by perturbation theory, in r²SCAN, TASK and HSE06, in our DFT code (152 atoms): 28 s on one H100.", "r²SCAN relaxations that test the cell's ageing, in our DFT code (151 atoms): 1,274 s on 16 vCPUs (AMD EPYC)."]}